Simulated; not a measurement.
{"formula": "Pd2PtGa", "space_group": "P4/mbm", "property": "relaxed structure and formation energy", "method": {"name": "r²SCAN", "program": "our DFT code", "known_error": "On alloys and other crystals with few anions or none in our tests, it missed measured formation enthalpies by 0.05 eV per atom and volumes by 1.5% on average. Its competing phases and elements may have used any of our builds. Put on one zero, their energies agreed within 0.13 meV per atom in nine of ten, but about one magnetic run in fifty ended in another state."}, "notes": ["A learned potential took the relaxation's first steps, and DFT finished it. No distortion of lower symmetry was looked for, except any that an order of spins or orbitals brings, so the crystal may be unstable against one.", "The values with spin–orbit coupling rest on a further run, with no atom moved. All the others leave it out. In our tests on six compounds, our DFT code and VASP differed by 0.01 eV per atom on average in the coupling's effect on the formation energy.", "The hull is built from a list of measured and predicted phases of these elements, in the same method. Most of those were relaxed by a learned potential and then loosely by DFT, which in a few left the potential's cell as it was.", "In our tests the cohesive energies of 22 transition metals missed by 0.4 eV per atom on average, and a compound carries its elements' errors in proportion.", "The states at the Fermi level are averaged over about 0.1 eV.", "The formation energy is relative to fcc Pd (ferromagnetic in r²SCAN, unlike the real metal; the moments lower that metal by about 10 meV per Pd atom), fcc Pt and α-Ga."], "values": {"formation_energy_eV_per_atom": -0.485, "energy_above_hull_meV_per_atom": 14, "cohesive_energy_eV_per_atom": 4.66, "band_gap_eV": 0.0, "states_at_fermi_level_per_eV_per_atom": 0.63, "unenhanced_sommerfeld_coefficient_mJ_per_K2_per_mol_of_atoms": 1.49, "density_g_per_cm3": 13.41, "volume_Å3_per_atom": 14.79, "magnetic_order": "none", "formation_energy_with_spin_orbit_eV_per_atom": -0.47, "band_gap_with_spin_orbit_eV": 0.0, "states_at_fermi_level_with_spin_orbit_per_eV_per_atom": 0.64, "dimensions_of_bonding": 3, "is_polar": false, "nearest_neighbours_Å": {"Pd–Ga": 2.52, "Pt–Ga": 2.7}, "neighbours": {"Pd": "4 Ga (2 at 2.52 and 2 at 3.08 Å), 5 Pd (4 at 2.76 and 1 at 3.01 Å) and 4 Pt at 2.81 Å", "Pt": "4 Ga at 2.70 Å and 8 Pd at 2.81 Å [cuboctahedron]", "Ga": "8 Pd (4 at 2.52 and 4 at 3.08 Å) and 4 Pt at 2.70 Å [distorted cuboctahedron]"}, "shortest_distances_of_other_pairs_Å": {"Pt–Pt": 3.82, "Ga–Ga": 3.82}, "lowest_mixture_of_other_formulas": [{"formula": "Pd13Ga5", "space_group": "C2/m", "share_of_atoms": 0.654, "formation_energy_eV_per_atom": -0.558, "structure_is_from": "the Materials Project"}, {"formula": "Pt3Ga", "space_group": "P4/mbm", "share_of_atoms": 0.273, "formation_energy_eV_per_atom": -0.48, "structure_is_from": "the Materials Project"}, {"formula": "Pd3Pt5", "space_group": "R-3m", "share_of_atoms": 0.073, "formation_energy_eV_per_atom": -0.036, "structure_is_from": "Alexandria"}], "energy_above_that_mixture_meV_per_atom": 14}, "structure": {"cell": {"a": 5.403, "c": 4.052}, "sites": [["Pd", "4g", 0.1972, 0.6972, 0], ["Pt", "2b", 0, 0, 0.5], ["Ga", "2c", 0, 0.5, 0.5]], "relaxed_in": "r²SCAN", "before_relaxation": {"source": "a calculated one, made by putting other elements into a structure from the Materials Project or the Crystallography Open Database and relaxing it with the learned potential PET-OMat", "space_group": "P4/mbm", "cell": {"a": 5.447, "c": 4.083}, "sites": [["Pd", "4g", 0.2018, 0.7018, 0], ["Pt", "2b", 0, 0, 0.5], ["Ga", "2c", 0, 0.5, 0.5]]}}, "notes_on_the_results": {"notes": ["Another structure of this formula, one from Alexandria in space group Fmmm, lies 5 meV per atom below the crystal. That structure has a formation energy of −0.490 eV per atom and 14.8 Å³ per atom, and is listed with 8 atoms in its primitive cell. On its own mesh of k-points, that structure's gap is zero in r²SCAN.", "No lower state came from starting with parallel or opposed spins."]}, "run_times": {"relaxation_and_ground_state": ["Our DFT code, r²SCAN single point (8 atoms, 72 k-points, spin-polarised): 11 s on 4 vCPUs (AMD EPYC).", "Our DFT code, r²SCAN relaxation (8 atoms, 300 k-points, 6 steps): 17 s on 4 vCPUs (AMD EPYC).", "Our DFT code, r²SCAN single point, 10 runs: from 7 s (8 atoms, 320 k-points, light settings) to 28 s (16 atoms, 150 k-points, spin-polarised, light settings) on 4 vCPUs, summing to 2.3 min.", "Our DFT code, r²SCAN single point, 2 runs (16 atoms, spin-polarised, light settings): 13 s (192 k-points) and 15 s (160 k-points) on 16 vCPUs (AMD EPYC).", "Our DFT code, r²SCAN single point with band energies (8 atoms, 350 k-points, bands at 194 k-points): 18 s on 4 vCPUs (AMD EPYC).", "Our DFT code, r²SCAN single point with density of states (8 atoms, 224 k-points, 1,792-point k-mesh for the density of states): 13 s on 4 vCPUs (AMD EPYC).", "Our DFT code, r²SCAN+SOC single point with density of states (8 atoms, 224 k-points, 1,792-point k-mesh for the density of states): 21 s on 16 vCPUs (AMD EPYC).", "Together these used 26 vCPU-minutes."]}}